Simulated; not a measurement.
{"formula": "Mg5ZnIn4", "space_group": "P4/mmm", "property": "relaxed structure and formation energy", "method": {"name": "r²SCAN", "program": "dft", "known_error": "On alloys and other crystals with few anions or none in our tests, it missed measured formation enthalpies by 0.05 eV per atom and volumes by 1.5% on average. Its competing phases and elements may have used any of our builds. Put on one zero, their energies agreed within 0.13 meV per atom in nine of ten, but about one magnetic run in fifty ended in another state."}, "notes": ["The hull is built from a list of measured and predicted phases of these elements, in the same method. Most of those were relaxed by a learned potential and then loosely by DFT, which in a few left the potential's cell as it was.", "The states at the Fermi level are averaged over about 0.1 eV.", "A label such as Mg1 counts that element's sites, in the structure's order.", "The formation energy is relative to hcp Mg, hcp Zn and tetragonal In.", "Our list of phases has no other structure of this formula, so none was compared."], "caution": "Some of these results are doubtful; see the notes after them.", "structure": {"cell": {"a": 3.185, "c": 21.337}, "sites": [["Mg", "1a", 0, 0, 0], ["Mg", "2g", 0, 0, 0.208], ["Mg", "2g", 0, 0, 0.4181], ["Zn", "1d", 0.5, 0.5, 0.5], ["In", "2h", 0.5, 0.5, 0.104], ["In", "2h", 0.5, 0.5, 0.3118]], "relaxed_in": "r²SCAN", "before_relaxation": {"source": "a calculated one from the Alexandria database", "space_group": "P4/mmm", "cell": {"a": 3.467, "c": 18.697}, "sites": [["Mg", "1a", 0, 0, 0], ["Mg", "2g", 0, 0, 0.2112], ["Mg", "2g", 0, 0, 0.4174], ["Zn", "1d", 0.5, 0.5, 0.5], ["In", "2h", 0.5, 0.5, 0.1053], ["In", "2h", 0.5, 0.5, 0.3147]]}}, "values": {"formation_energy_eV_per_atom": -0.115, "energy_above_hull_meV_per_atom": 24, "cohesive_energy_eV_per_atom": 2.08, "band_gap_eV": 0.0, "states_at_fermi_level_per_eV_per_atom": 0.34, "unenhanced_sommerfeld_coefficient_mJ_per_K2_per_mol_of_atoms": 0.79, "density_g_per_cm3": 4.96, "volume_Å3_per_atom": 21.64, "magnetic_order": "none", "dimensions_of_bonding": 3, "is_polar": false, "nearest_neighbours_Å": {"Mg–Zn": 2.85, "Mg–In": 3.16}, "neighbours": {"Mg1": "8 In at 3.16 Å and 4 Mg at 3.18 Å [cuboctahedron]", "Mg2": "8 In at 3.16 Å and 4 Mg at 3.18 Å [cuboctahedron]", "Mg3": "4 Zn at 2.85 Å, 4 Mg at 3.18 Å and 4 In at 3.20 Å", "Zn": "8 Mg at 2.85 Å and 4 Zn at 3.18 Å [distorted cuboctahedron]", "In1": "8 Mg at 3.16 Å and 4 In at 3.18 Å [cuboctahedron]", "In2": "8 Mg (4 at 3.16 and 4 at 3.20 Å) and 4 In at 3.18 Å [cuboctahedron]"}, "lowest_mixture_of_other_formulas": [{"formula": "MgIn", "space_group": "P4/mmm", "share_of_atoms": 0.7, "formation_energy_eV_per_atom": -0.136, "structure_is_from": "the Materials Project"}, {"formula": "Mg2In", "space_group": "P-62m", "share_of_atoms": 0.15, "formation_energy_eV_per_atom": -0.13, "structure_is_from": "the Materials Project"}, {"formula": "MgZn2", "space_group": "P6_3/mmc", "share_of_atoms": 0.15, "formation_energy_eV_per_atom": -0.165, "structure_is_from": "the Materials Project"}], "energy_above_that_mixture_meV_per_atom": 24}, "notes_on_the_results": {"notes": ["DFT reaches this structure both by itself and after a learned potential has taken the relaxation's first steps. No distortion of lower symmetry was looked for, except any that an order of spins or orbitals brings, so the crystal may be unstable against one.", "The crystal's relaxation moved far from the starting structure.", "The relaxed crystal is itself among the listed phases, one from Alexandria.", "No moments survive from a start with parallel spins."]}, "run_times": {"relaxation_and_ground_state": ["The learned potential PET-MAD, first guess at the structure, which DFT may not use (10 atoms): 12 s on 4 vCPUs (Intel Xeon).", "r²SCAN single point, 5 runs (10 atoms): from 5 s (144 k-points, light settings) to 15 s (50 k-points, spin-polarised) on 4 vCPUs (Intel Xeon), summing to 52 s.", "r²SCAN relaxation, 2 runs (10 atoms): 8 s (196 k-points, 5 steps) and 11 s (484 k-points, 4 steps) on 16 vCPUs (Intel Xeon).", "r²SCAN relaxation, 2 runs (10 atoms): 8 s (72 k-points, 5 steps) and 18 s (64 k-points, 12 steps) on 4 vCPUs (Intel Xeon).", "r²SCAN single point with band energies (10 atoms, 196 k-points, bands at 120 k-points): 8 s on 16 vCPUs (Intel Xeon).", "Together these used 13 vCPU-minutes."]}}